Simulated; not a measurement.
{"formula": "C15H13KN2OS2", "space_group": "P-1", "property": "band gap under pressure", "method": {"name": "r²SCAN+rVV10, from cells of slightly less and more volume with the shape and atoms relaxed, at 0 K", "program": "dft", "known_error": "In our tests of r²SCAN on nine mostly stiff crystals without moments, the gap's dE/d ln V was on average 1.0 eV from the measured one and its dE/dP 7 meV per GPa, though a soft crystal's error per GPa can be many times that."}, "notes": ["The remaining notes are on the crystal's structure and ground state.", "The gap in r²SCAN+rVV10 is typically 20 to 30% too narrow, by our tests."], "values": {"gap_slope_with_pressure_meV_per_GPa": null, "gap_slope_with_log_volume_eV": null, "least_direct_gap_slope_with_log_volume_eV": null, "hydrostatic_bulk_modulus_GPa": null}, "structure": {"cell": {"a": 6.578, "b": 10.403, "c": 12.139, "alpha": 65, "beta": 91.43, "gamma": 79.62}, "sites": [["K", "2i", 0.1929, 0.4422, 0.1518], ["C", "2i", 0.241, 0.2652, 0.4923], ["C", "2i", 0.2482, 0.2439, 0.6159], ["C", "2i", 0.2585, 0.103, 0.7125], ["C", "2i", 0.2399, 0.1421, 0.466], ["C", "2i", 0.252, 0.3648, 0.6395], ["C", "2i", 0.2308, 0.0486, 0.326], ["C", "2i", 0.2568, 0.0032, 0.565], ["C", "2i", 0.2665, 0.9864, 0.688], ["C", "2i", 0.2491, 0.5057, 0.4253], ["C", "2i", 0.2542, 0.4964, 0.5439], ["C", "2i", 0.2497, 0.9069, 0.4174], ["C", "2i", 0.263, 0.8842, 0.5376], ["C", "2i", 0.2328, 0.862, 0.1224], ["C", "2i", 0.3221, 0.8151, 0.0288], ["C", "2i", 0.3751, 0.3857, 0.9147], ["O", "2i", 0.4217, 0.6628, 0.0895], ["N", "2i", 0.2267, 0.1629, 0.3483], ["N", "2i", 0.2409, 0.3956, 0.399], ["H", "2i", 0.1171, 0.8001, 0.1677], ["H", "2i", 0.1577, 0.9768, 0.077], ["H", "2i", 0.2645, 0.0918, 0.8057], ["H", "2i", 0.2203, 0.0697, 0.2301], ["H", "2i", 0.253, 0.3524, 0.7328], ["H", "2i", 0.1999, 0.8226, 0.9622], ["H", "2i", 0.2528, 0.6081, 0.348], ["H", "2i", 0.2811, 0.878, 0.7609], ["H", "2i", 0.2597, 0.5905, 0.5601], ["H", "2i", 0.2524, 0.8185, 0.3921], ["H", "2i", 0.2792, 0.7767, 0.6124], ["H", "2i", 0.3562, 0.8485, 0.1908], ["H", "2i", 0.4365, 0.8766, 0.9816], ["S", "2i", 0.2139, 0.2705, 0.9782], ["S", "2i", 0.3009, 0.5686, 0.8485]], "relaxed_in": "r²SCAN+rVV10", "starting_structure": "a measured one from the Crystallography Open Database"}, "ground_state": {"method": "r²SCAN+rVV10", "program": "dft", "energy_above_hull_meV_per_atom": 190, "band_gap_eV": 2.14, "magnetic_order": "none"}, "notes_on_the_results": {"notes": ["Under pressure the structure rearranges, with atoms moving by up to 0.18 Å, so the numbers that follow may be far off, and don't count as results. With 2% less and more volume (steps of 0.02 in ln V), and the shape and atoms relaxed, the pressure changes by +0.25 and −0.21 GPa, which is a bulk modulus of 11.7 GPa. Each 1% of volume changes a by 0.29%, b by 0.32% and c by 0.16%, and the angles too. The r²SCAN+rVV10 gap changes by 0 meV when squeezed and by −3 meV when stretched, so dE/d ln V is −0.07 eV and dE/dP is 6.3 meV per GPa. The least direct gap changes by +3 meV when squeezed and by −19 meV when stretched. Those make no single slope. The squeezed side alone gives a dE/d ln V of −0.17 eV and the stretched side −0.93, and neither counts as a result."]}, "run_times": {"this_property": ["r²SCAN+rVV10 relaxation in a fixed cell, 11 runs (68 atoms, 72 k-points): from 36 s (1 step) to 2.8 min (11 steps) on 16 vCPUs (AMD EPYC), summing to 22 min.", "r²SCAN+rVV10 single point with band energies, 3 runs (68 atoms, 18 k-points, bands at 51 k-points): 22 to 29 s each on 16 vCPUs (AMD EPYC), summing to 77 s.", "Together these used 6.3 vCPU-hours."]}}